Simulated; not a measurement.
{"formula": "ScNi5Al7", "space_group": "Imm2", "property": "plasma frequency and Fermi velocity", "method": {"name": "r²SCAN", "program": "The DFT code and BoltzTraP2 26.3.1", "known_error": "In our tests on 28 metals, its plasma frequencies missed the measured ones by 13% in the median and were mostly too high, most of all in the magnets Fe and FeSn, at 1.7 and 2.6 times the measured."}, "notes": ["BoltzTraP2 interpolated the bands from 1408 irreducible k-points. The sums over the Fermi surface are at 300 K, without spin–orbit coupling. The plasma frequency is Drude's, unscreened. All electrons are taken to have one mean free path λ, which isn't calculated. Correlations that make electrons heavier are left out."], "values": {"plasma_frequency_eV": 2.82, "rms_fermi_velocity_1e5_m_per_s": 3.42, "resistivity_times_mean_free_path_1e-16_ohm_m2": 23.9, "lowest_plasma_frequency_eV": 2.23, "highest_plasma_frequency_eV": 3.71, "resistivity_times_mean_free_path_along_best_axis_1e-16_ohm_m2": 15.2, "resistivity_times_mean_free_path_along_worst_axis_1e-16_ohm_m2": 33.5}, "structure": {"cell": {"a": 4.908, "b": 8.495, "c": 8.335}, "sites": [["Sc", "2a", 0, 0, 0], ["Ni", "2b", 0, 0.5, 0.2725], ["Ni", "8e", 0.2483, 0.2594, 0.7484], ["Al", "2a", 0, 0, 0.3465], ["Al", "2a", 0, 0, 0.667], ["Al", "2b", 0, 0.5, 0.7254], ["Al", "4d", 0, 0.2972, 0.4888], ["Al", "4d", 0, 0.3425, 0.0147]], "relaxed_in": "r²SCAN", "starting_structure": "a calculated one from the Alexandria database"}, "ground_state": {"method": "r²SCAN", "program": "dft", "energy_above_hull_meV_per_atom": 60, "magnetic_order": "none"}, "notes_on_the_results": {"notes": ["The plasma frequency is 3.71 eV along c, 2.25 along a and 2.23 along b, with a root mean square of 2.82. On their own k-mesh, these sums have 0.35 states per eV and atom at the Fermi level.", "The resistivity times λ is 15.2 × 10⁻¹⁶ Ω m² along c, 33.1 along a and 33.5 along b, with a harmonic mean of 23.9."]}, "run_times": {"this_property": ["r²SCAN single point with band energies, 8 runs (13 atoms, 256 k-points): from 10 s (bands at 89 k-points) to 31 s (bands at 704 k-points) on 16 vCPUs (AMD EPYC), summing to 3.1 min.", "BoltzTraP2, band interpolation and Boltzmann transport, 4 runs (13 atoms, 6 bands): from 3 s (89 irreducible k-points) to 11 s (1,408 irreducible k-points) on 4 vCPUs (AMD EPYC), summing to 22 s.", "Together these used 51 vCPU-minutes."]}}